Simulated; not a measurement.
{"formula": "BaCuFeF7", "space_group": "C2", "property": "altermagnetism and spin splitting", "method": {"name": "r²SCAN+U (U = 3 eV on Cu and 2.5 eV on Fe)", "program": "dft", "known_error": "Its classing of a given order agreed with a second analysis for all 137 antiferromagnets in our tests, so it is as sure as the calculated order and structure."}, "notes": ["In the calculated order, spins are opposed in all of the Cu–Fe pairs at 3.17 Å and in all of the Cu–Cu pairs at 3.49 Å. The real crystal's pattern can be another.", "The remaining notes are on the crystal's structure and ground state.", "In our tests on five chlorides and bromides, the gap in r²SCAN with a U was up to 1.5 eV too narrow. We have tested no fluoride, whose gap may be several eV too narrow.", "r²SCAN+U can choose the wrong magnetic order, or give one to a crystal that really has none.", "Where Cu is beyond divalent, the gap and the moments can be false: r²SCAN with a U gave both to LaCuO₃, whose films are paramagnetic metals (Wang et al., arXiv:2504.07369, 2025)."], "values": {"is_altermagnet": false, "largest_spin_moment_within_a_sphere_μB": 4.03, "best_other_order_less_best_altermagnet_meV_per_magnetic_atom": -1.4}, "structure": {"cell": {"a": 10.688, "b": 9.943, "c": 5.63, "beta": 118.66}, "sites": [["Ba", "2a", 0, 0, 0], ["Ba", "2b", 0, 0.3686, 0.5], ["Cu", "4c", 0.1846, 0.7863, 0.6284], ["Fe", "4c", 0.1916, 0.5754, 0.1385], ["F", "2a", 0, 0.4905, 0], ["F", "2b", 0, 0.8662, 0.5], ["F", "4c", 0.1211, 0.6239, 0.7636], ["F", "4c", 0.125, 0.1416, 0.7621], ["F", "4c", 0.1306, 0.7375, 0.2358], ["F", "4c", 0.1328, 0.2261, 0.2664], ["F", "4c", 0.2456, 0.4786, 0.4742], ["F", "4c", 0.2511, 0.9068, 0.9762]], "relaxed_in": "r²SCAN+U (U = 3 eV on Cu and 2.5 eV on Fe)", "starting_structure": "a calculated one from the Alexandria database"}, "ground_state": {"method": "r²SCAN+U", "program": "dft", "energy_above_hull_meV_per_atom": 0, "magnetic_order": "antiferromagnetic"}, "notes_on_the_results": {"notes": ["It isn't an altermagnet, since a translation takes one spin's atoms to the other's, which makes the two spins' bands the same at every k-point. Of the orders that were searched, the best altermagnet lies 1.4 meV per Cu or Fe atom higher. That compares the best order of each sort on the structure and k-points of the search's rougher runs, and so leaves out what each gains by relaxing."]}}